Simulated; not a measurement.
{"property": "how strain changes a point defect's energies", "host": "fcc Cu", "formula": "Cu", "defect": "Be on a site of Cu", "symbol": "Be_Cu", "method": "Plane-wave PAW DFT, in a supercell of 108 sites with 6×6×6 k-points, Methfessel–Paxton smearing of 0.2 eV and the defect's own symmetry, at 0 K and without vibrations, dispersion or spin–orbit coupling. It started on that site and was rattled and relaxed, and no other site was searched. PBEsol relaxed the atoms to 0.005 eV/Å without strain, and to 0.01 at each strain of the series. r²SCAN and RPBE each moved the atoms again, without strain. Each method has its own lattice and elastic constants, and its cutoff's middle is 390 eV in PBEsol, 450 eV in r²SCAN and 390 eV in RPBE. Each relaxed cell was searched for lower electronic states of that symmetry. A strained one starts from the unstrained structure and magnetic order, so another form may come lower under strain. Dipoles come from the stress less the perfect supercell's, averaged over the defect's own symmetry.", "known_error": "On about 4×4×4 k-points the main method (PBEsol, or RPBE in Fe, Co and Ni) missed 63 measured volumes of solutes and vacancies in elemental metals by just over 25% of their mean size on average, with every clear sign right, which narrowly fails a mark that was set beforehand. It was worst in iron and for both vacancies that were checked, whose contractions came out about twice the measured ones. No compound was checked. The series' departures from straight lines depend on the k-mesh, and are unsure.", "definitions": "Strain and stress are positive in tension. The conventional cell's a lies along x and its b in the plane of x and y, and tensors are listed as xx, yy, zz, yz, xz and xy. The elastic dipole is minus the formation energy's slope in the strain, with the atoms' chemical potentials fixed. The relaxation volume is that energy's slope in the pressure, where 1 Å³ is 6.24 meV/GPa. It's the crystal's change of volume at a fixed number of sites. An atom's listed neighbours are only its nearest, and may leave out bonds that are over about a tenth longer. Under biaxial strain the crystal is a film on the named plane with a free face, and under uniaxial stress a bar along the named direction with free sides, both by linear elasticity.", "notes": [], "host_crystal": {"space_group": "Fm-3m", "a_b_c_Å": {"PBEsol": [3.563, 3.563, 3.563], "r²SCAN": [3.576, 3.576, 3.576], "RPBE": [3.673, 3.673, 3.673]}, "volume_per_atom_Å3": {"PBEsol": 11.31, "r²SCAN": 11.43, "RPBE": 12.39}, "bulk_modulus_GPa": {"PBEsol": 168, "r²SCAN": 163, "RPBE": 124}, "elastic_constants_in_PBEsol_GPa": {"C11": 210, "C12": 148, "C44": 93}}, "structure_in_PBEsol": {"point_group_within_0.04_Å": "m-3m", "in_words": "One Be has 12 Cu at 2.48 Å, and lies on a site of Cu, which in the perfect crystal has 12 neighbours at a mean 2.52 Å.", "nearest_atoms_Å": ["Be 0.00 0.00 0.00", "Cu 1.76 1.76 0.00", "Cu 1.76 0.00 1.76", "Cu 1.76 0.00 -1.76", "Cu -1.76 1.76 0.00", "Cu -1.76 -1.76 0.00", "Cu 0.00 -1.76 -1.76", "Cu -1.76 0.00 1.76", "Cu 0.00 1.76 1.76", "Cu 0.00 -1.76 1.76", "Cu 1.76 -1.76 0.00", "Cu -1.76 0.00 -1.76", "Cu 0.00 1.76 -1.76"]}, "Bader_charges_and_volumes_in_PBEsol": "Be +1.17 e and 4.3 Å³", "elastic_dipole_eV": {"PBEsol": [-2.9, -2.9, -2.9, 0.0, 0.0, 0.0], "r²SCAN": [-2.8, -2.8, -2.8, 0.0, 0.0, 0.0], "RPBE": [-2.8, -2.8, -2.8, 0.0, 0.0, 0.0]}, "relaxation_volume_Å3": {"PBEsol": -2.8, "r²SCAN": -2.8, "RPBE": -3.7}, "slopes_of_the_formation_energy": {"meV_per_%_of_biaxial_strain": {"(1 1 1)": {"PBEsol": 37, "r²SCAN": 36, "RPBE": 37}}, "meV_per_%_of_strain_under_uniaxial_stress": {"[1 0 0]": {"PBEsol": 5, "r²SCAN": 5, "RPBE": 5}}}, "agreement_of_the_methods": "Each of the defect's volumes and slopes has 3 methods. Of the 2 that aren't close to zero, they agree on every sign, and their range is a median 13% of the largest size.", "series_in_PBEsol": {"hydrostatic_pressure": {"volume_change_%": [-1.5, 0.0, 1.5], "pressure_GPa": [2.62, 0.0, -2.42], "defect": {"change_in_formation_energy_meV": [-45, 0, 42], "mean_distance_from_Be_to_its_12_nearest_Cu_Å": [2.473, 2.485, 2.498]}}, "biaxial_strain_on_(1 1 1)": {"strain_%": [-2.0, -1.0, 0.0, 1.0, 2.0], "stress_GPa": [-7.39, -3.45, 0.0, 3.0, 5.59], "volume_change_per_unit_strain": 1.28, "defect": {"change_in_formation_energy_meV": [-93, -42, 0, 32, 55], "mean_distance_from_Be_to_its_12_nearest_Cu_Å": [2.464, 2.474, 2.485, 2.496, 2.507]}}, "uniaxial_stress_along_[1 0 0]": {"strain_%": [-1.0, 0.0, 1.0], "stress_GPa": [-0.84, 0.0, 0.92], "volume_change_per_unit_strain": 0.17, "defect": {"change_in_formation_energy_meV": [-7, 0, 3], "mean_distance_from_Be_to_its_12_nearest_Cu_Å": [2.484, 2.485, 2.487]}}}, "run_times": ["PBEsol relaxation, in the DFT code (108 atoms): 84 s on 16 vCPUs (AMD EPYC).", "PBEsol relaxation and search for lower states of the perfect supercell, in the DFT code (108 atoms): 97 s on 16 vCPUs (AMD EPYC).", "PBEsol relaxation and search for lower states, in the DFT code (108 atoms): 277 s on 16 vCPUs (AMD EPYC).", "PBEsol relaxations and searches for lower states under strain of the perfect supercell, in the DFT code, 3 runs (108 atoms): 188 to 778 s each on 16 vCPUs (AMD EPYC).", "PBEsol relaxations and searches for lower states under strain, in the DFT code, 3 runs (108 atoms): 641 to 2,002 s each on 16 vCPUs (AMD EPYC).", "r²SCAN relaxation and search for lower states of the perfect supercell, in the DFT code (108 atoms): 186 s on 16 vCPUs (AMD EPYC).", "r²SCAN relaxation and search for lower states, in the DFT code (108 atoms): 545 s on 16 vCPUs (AMD EPYC).", "RPBE relaxation and search for lower states of the perfect supercell, in the DFT code (108 atoms): 114 s on 16 vCPUs (AMD EPYC).", "RPBE relaxation and search for lower states, in the DFT code (108 atoms): 287 s on 16 vCPUs (AMD EPYC)."]}